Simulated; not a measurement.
{"formula": "NdScO3", "space_group": "Pnma", "property": "the electronic and static permittivities, Born charges and optical vibrations at Γ", "method": {"name": "the dielectric response, starting from the crystal as relaxed in r²SCAN+D4", "program": "our DFT code", "run_in": "r²SCAN+D4", "as_run": ["Our DFT code calculated the response to a field by perturbation theory in r²SCAN, and the vibrations at Γ from displacements in r²SCAN+D4, for the relaxed crystal."], "by_quantity": ["birefringence: r²SCAN, of the electrons alone, at long wavelengths; in size", "electronic permittivity: r²SCAN", "refractive index: r²SCAN, of the electrons alone, at long wavelengths"], "in_general": "Perturbation theory gives the electronic permittivity and, except in most magnets, the Born charges. Where it can't take the ground state's functional, another stands in. Harmonic vibrations give the ions' part. Against measurements, r²SCAN's electronic permittivity was typically 5% off (HSE06's 2%), at worst 31% high or 66% low, and the top frequency 3%. Across 120 crystals, r²SCAN's static permittivity was typically 4% off below 20, and 21% above. Our DFT code gives the electrons' response and force constants. A repeat uses VASP. Our own scripts take slopes where runs give only forces or Berry phases, impose symmetry and sum rules, find the modes, and apply Gonze and Lee's formulas.", "caveats": ["Our PAW files hold the 4f electrons of Nd in the core, as those of a trivalent ion, so its 4f moments and levels are left out unless a method treats that shell by name."]}, "notes": ["Our DFT code calculated the response to a field by perturbation theory in r²SCAN, and the vibrations at Γ from displacements in r²SCAN+D4, for the relaxed crystal."], "values": {"electronic_permittivity": "4.53 (in r²SCAN)", "static_permittivity": 23.4, "refractive_index": "2.129 (in r²SCAN)", "birefringence": "0.055 (in r²SCAN)", "lowest_optical_vibration_at_Γ_in_cm⁻¹": 92, "highest_vibration_at_Γ_without_the_longitudinal_shift_in_cm⁻¹": 675, "highest_vibration_at_Γ_with_the_longitudinal_shift_in_cm⁻¹": 675}, "structure": {"cell": {"a": 5.786, "b": 8, "c": 5.567}, "sites": [["Nd", "4c", 0.0561, 0.25, 0.4846], ["Sc", "4a", 0, 0, 0], ["O", "4c", 0.4606, 0.25, 0.6079], ["O", "8d", 0.2003, 0.5571, 0.699]], "relaxed_in": "r²SCAN+D4", "starting_structure": "a measured one from the Crystallography Open Database"}, "notes_on_the_results": {"notes": ["Electronic permittivity ε∞, with the ions held: 4.57 along a, 4.39 along b and 4.63 along c, with a mean of 4.53. Well below the gap and above the vibrations, the mean gives a refractive index of 2.129, and the birefringence is 0.055.", "Born charges in e, as means over directions: Nd +3.97 (principal values +3.66, +3.93 and +4.33), Sc +4.00, O1 −2.68 (principal values −3.14, −2.89 and −2.00), O2 −2.65 (principal values −3.29, −2.47 and −2.17).", "Static permittivity, with the ions free and the cell held: 21.6 along a, 23.6 along b and 25.0 along c, with a mean of 23.4. Of the 18.9 that the ions add to the mean, 3.50 comes from the vibration at 172 cm⁻¹ (kinetic energy 55% O, 30% Nd and 15% Sc), 3.38 from that at 152 cm⁻¹ (65% O, 22% Nd and 13% Sc) and 1.96 from that at 199 cm⁻¹ (39% O, 36% Nd and 25% Sc). The lowest vibration that adds 0.1 or more is at 107 cm⁻¹ (82% Nd and 13% Sc), and adds 0.19. The polar vibrations' mean frequency, weighted by what each adds and taken over inverse squares, is 208 cm⁻¹.", "Optical vibrations at Γ, without the longitudinal shift, run from 92 to 675 cm⁻¹, and number 57. The lowest one's kinetic energy is 82% Nd and 13% O, and the highest one's 100% O. With the field that a long polar wave brings, the polar vibrations reach 669 cm⁻¹ at most, so the highest frequency is still the 675 of one that isn't polar."]}, "run_times": {"this_calculation": ["Our DFT code, r²SCAN+D4 finite-difference Γ-point phonons with their ground state (20 atoms, 36 k-points): 1.8 min on 16 vCPUs (AMD EPYC).", "Our DFT code, r²SCAN DFPT permittivity and Born charges with their ground state (20 atoms, 36 k-points, 144-point k-mesh for the field's response in a reduced basis): 74 s on 16 vCPUs (AMD EPYC).", "Together these used 49 vCPU-minutes."]}}